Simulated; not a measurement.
{"formula": "LiBr·H2O", "space_group": "Pmma", "property": "spin–orbit splittings at the band edges", "method": {"name": "r²SCAN with spin–orbit coupling", "program": "dft", "known_error": "In our tests on 11 semiconductors with no atom heavier than tellurium, r²SCAN's split-off energies were typically 5% under the measured ones (in Carrier and Wei, arXiv:cond-mat/0403409), while its gaps are usually too narrow, and its spin splittings have had only one test against measurement (Sakano et al., arXiv:1205.3005)."}, "notes": ["The bands, and so the gap, were made self-consistent with spin–orbit coupling, with no atom moved.", "The crystal has an inversion, which with time reversal keeps every level twofold, so no band's spins are split.", "Coordinates of k are in the reciprocal axes of the conventional cell.", "The remaining notes are on the crystal's structure and ground state.", "The gap in r²SCAN+rVV10 is typically 20 to 30% too narrow, by our tests."], "structure": {"cell": {"a": 5.953, "b": 4.004, "c": 5.232}, "sites": [["Li", "2a", 0, 0, 0], ["O", "2e", 0.25, 0, 0.2588], ["H", "4k", 0.25, 0.1901, 0.3761], ["Br", "2f", 0.25, 0.5, 0.7588]], "relaxed_in": "r²SCAN+rVV10", "starting_structure": "a calculated one from the Alexandria database"}, "values": {"r²SCAN_gap_without_the_coupling_eV": 5.18, "r²SCAN_gap_with_the_coupling_eV": 5.14, "valence_top_at": "zone-boundary point k = (0, 0.5, 0)", "conduction_bottom_at": "Γ", "valence_spin_splitting_meV": 0, "valence_spin_splitting_coefficient_α_eV_Å": 0, "conduction_spin_splitting_meV": 0, "conduction_spin_splitting_coefficient_α_eV_Å": 0}, "ground_state": {"method": "r²SCAN+rVV10", "program": "dft", "energy_above_hull_meV_per_atom": 0, "magnetic_order": "none"}, "notes_on_the_results": {"notes": ["Without the coupling, neither edge is a threefold level that lies clear of the other bands, so no split-off energy is given."]}, "run_times": {"this_property": ["r²SCAN single point, 2 runs (10 atoms): 5 s (72 k-points) and 8 s (320 k-points) on 4 vCPUs (Intel Xeon).", "r²SCAN single point with band energies, 3 runs (10 atoms, 72 k-points): from 5 s (bands at 10 k-points) to 7 s (bands at 114 k-points) on 4 vCPUs (Intel Xeon), summing to 18 s.", "r²SCAN+SOC single point with band energies (10 atoms, 72 k-points, with a search for the band edges over many further k-points): 6 s on 16 vCPUs (Intel Xeon).", "Together these used 3.7 vCPU-minutes."]}}